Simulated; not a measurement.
{"title": "the first reaction of Cl₂ near the Si–Si back bond of (*Ge)(*Si)SiCl₂, on Si₀.₅Ge₀.₅(100)-(2×1), with one Cl on each dimer atom (after 1 Cl₂)", "sort": "an etchant's first reaction at a bond", "process": "chemical etching, by neutral molecules or atoms in a vacuum, with no ions, light or solvent", "equation": "the surface + Cl₂(g) → Cl (held as an anion, with a Bader charge of -0.5, near the surface but with no covalent bond to it) + Cl (on its neighbour Si42 and a further Ge50), with the surface's Si42–Ge50 parted", "notation": "A star marks an atom that is bound to the rest of the solid, a dot a dangling bond, and (g) one molecule or atom in the gas.", "surface": "Si₀.₅Ge₀.₅(100)-(2×1), with one Cl on each dimer atom. The surface had already been through (*Ge)(*GeCl)(*Si)SiCl + Cl₂(g) → (*Ge)(*Si)SiCl₂ + *GeCl₂. Each earlier step gave the lowest such product that a search found, whatever its barrier.", "molecules": ["Cl₂, chlorine"], "method": {"slab": "The slab was cut from the bulk crystal, with 7 atomic layers and an H-capped back. The lowest 2 layers and their H are held. For this record DFT relaxed all but the 32 held atoms of the slab's 82 (Ge₂₈Si₂₈H₁₆Cl₁₀), in a periodic cell of 11.07 by 11.07 Å at 90° (1.22 nm²) that is 27.5 Å high.", "dft": "Plane-wave PAW DFT, with a cutoff of 510 eV (around which the plane waves fade out), a 2×2 mesh of k-points shifted from Γ by 0.5 and 0.5 of a step, Gaussian smearing of 0.01 eV and a dipole correction. Each gas is one molecule in a box, at the same cutoff. Structures were converged on r²SCAN+rVV10's own forces, to 0.03 eV/Å unless a doubt says otherwise, by our optimiser, in which a learned potential only chooses the next point. Each energy is then a single point with a search for lower electronic states, magnetic ones included. The values in HSE06-D3(BJ), rev-vdW-DF2 and RPBE are such single points on r²SCAN+rVV10's structures, and not those methods' own minima or saddles. RPBE has no dispersion term, so can put a state that dispersion binds, as it does a large adsorbed molecule, far too high.", "search": "Paths were searched with the potential PET-MAD (PET-MAD-S 1.6, learned from r²SCAN without spin), with D3(BJ) added. From 3 choices of reacting atoms it relaxed 111 poses with the bonds half made, tried to climb from 16 of them to saddles, and drove the bonds from 10 other starts, and found 13 paths, repeats included. The choices were of these sorts: end on; side on. 7 of the lowest paths were then tried in DFT. The record gives one that runs downhill from the gas if there is one, and otherwise the lowest, preferring those without side reactions. Each saddle has a negative curvature in DFT, and was followed down on both sides. A lower path, or another reaction altogether, may exist. Any barrier between the gas and the path's start wasn't searched for in DFT. Beside those counts, a second search from 33 new starts, with another learned potential, offered DFT two further paths. The path that is given came from it. Paths that begin after some other reaction were refused.", "clusters": "A value “on a cluster” is the slab's in HSE06-D3(BJ), plus the named method's less HSE06-D3(BJ)'s on H15Cl3Ge2Si6, which is cut from each structure around the reacting atoms, with H on its 15 cut bonds. A gas is its own cluster. Those runs are the DFT code's, all-electron and scalar-relativistic, with the functionals in x2c-TZVPPall with added diffuse functions, and with no counterpoise correction. Whatever the cluster leaves out, such as most of a molecule's binding by dispersion, stays the hybrid's. As a test of the cut, the change from r²SCAN+rVV10 to HSE06-D3(BJ) in the barrier differs by 0.01 eV between cluster and slab, or 2% of that value.", "zero_point_terms": "They are harmonic, from the vibrations of 7 atoms at and around the reacting bonds, with all the others held.", "warnings": "The optimiser's points go through the program's interface for dynamics, which can warn of a trajectory's energy whenever the search jumps to an unrelated structure. A real change of electronic state at a given structure shows against its single point, and is then listed as a doubt."}, "known_errors": ["Where 17 saddles from the same search were set against experiments, mostly for small molecules on silicon and metals, r²SCAN+rVV10's energy from the gas was off by 0.38 eV on average (70% of their mean size), and too low in 16. Against seven measured activation energies of eliminations from silanes, halodisilanes and germanes in the gas, r²SCAN+rVV10 with zero-point terms was off by 0.18 eV on average (8%), and missed our mark on the changes between like reactions (0.28 eV off, or about 100% of their mean size). On those molecules ωB97M-V (7%) and CCSD(T) (5%) met our marks. The highest step of one atom's removal didn't predict the measured activation energies of eight whole etches of Si and SiO₂, and missed our mark. Three of those, all by halogens or their atoms, had a stage for which no path to a stable product was found, and the other five were off by 0.8 eV on average (about 80%).", "In a random 44 steps with a whole barrier, a harder search from another seed moved that by a mean 0.04 eV (3%), and lowered no highest saddle by over 0.05 eV, but in two it found only a barrier 0.3 or 0.5 eV (5 or 48%) higher. Of eight with a partial or stray path, it lowered one by 1.05 eV (75% of those barriers' mean). Of 11 with no barrier, it gave a saddle in one. ", "Energies are electronic ones, extrapolated to no smearing, with no zero-point, thermal or entropy terms and no spin–orbit coupling. They hold for this slab and coverage, and the slab's size wasn't varied for this case.", "A surface that earlier steps prepared may not be in its lowest form. ", "Only this bond was searched, so the etchant may react more easily at another. "], "doubts": ["The alloy is one random arrangement, with each layer half Ge and every dimer Si–Ge, whereas Ge gathers at a real face.", "Some of these results are doubtful; see the notes after them."], "reacting_bonds": {"mechanism_searched": "A search for the cleavage of just this bond found no path from the whole etchant and surface. So this one asked only for one Cl–Cl bond's parting beside it, and the equation tells what followed. A further try then did find a path for that cleavage, which has a record of its own.", "how_the_search_began": "end on", "bonds_to_break": ["Cl83–Cl84"], "pairs_that_the_search_drew_together": ["Si42–Cl83"]}, "outcome": "One saddle was found on the path.", "values": [{"quantity": "barrier", "definition": "The energy of the saddle less that of the adsorbed complex. The path itself starts 0.52 eV above the latter, and no barrier between those two was calculated.", "eV": {"r²SCAN+rVV10": 0.68, "HSE06-D3(BJ)": 0.85, "rev-vdW-DF2": 0.61, "RPBE": 1.27, "ωB97M-V on a cluster": 1.13}, "agreement": "The slab's 3 methods with dispersion span 0.24 eV, or 35% of r²SCAN+rVV10's value.", "zero_point_term_to_add_eV": {"r²SCAN+rVV10": -0.02}}, {"quantity": "saddle's energy from the gas", "definition": "The energy of the saddle less that of the reactants apart. It's negative where the saddle lies below the gas's level.", "eV": {"r²SCAN+rVV10": 0.47, "HSE06-D3(BJ)": 0.63, "rev-vdW-DF2": 0.42, "RPBE": 1.41, "ωB97M-V on a cluster": 0.92}, "agreement": "The slab's 3 methods with dispersion agree on the sign, and span 0.21 eV, or 45% of r²SCAN+rVV10's value. RPBE, without dispersion, has the same sign as r²SCAN+rVV10.", "zero_point_term_to_add_eV": {"r²SCAN+rVV10": 0.0}}, {"quantity": "reverse barrier", "definition": "The energy of the saddle less that of the path's end.", "eV": {"r²SCAN+rVV10": 0.28, "HSE06-D3(BJ)": 0.16, "rev-vdW-DF2": 0.21, "RPBE": 0.18, "ωB97M-V on a cluster": 0.22}, "agreement": "The slab's 3 methods with dispersion span 0.12 eV, or 43% of r²SCAN+rVV10's value.", "zero_point_term_to_add_eV": {"r²SCAN+rVV10": -0.02}}, {"quantity": "largest rise", "definition": "Each method's own largest rise from one state to a later one, between the reactants and the products, among the states that it calculated. In r²SCAN+rVV10 it's from the adsorbed complex to the saddle.", "eV": {"r²SCAN+rVV10": 0.68, "HSE06-D3(BJ)": 0.85, "rev-vdW-DF2": 0.61, "RPBE": 1.41, "ωB97M-V on a cluster": 1.13}, "agreement": "The slab's 3 methods with dispersion span 0.24 eV, or 35% of r²SCAN+rVV10's value.", "zero_point_term_to_add_eV": {"r²SCAN+rVV10": -0.02}}, {"quantity": "adsorption energy", "definition": "The energy of the adsorbed complex less that of the reactants apart. It's negative where the gas binds, before it reacts. Only places near the reacting sites were searched.", "eV": {"r²SCAN+rVV10": -0.21, "HSE06-D3(BJ)": -0.22, "rev-vdW-DF2": -0.19, "RPBE": 0.14, "ωB97M-V on a cluster": -0.21}, "agreement": "The slab's 3 methods with dispersion agree on the sign, and span 0.03 eV, or 14% of r²SCAN+rVV10's value. RPBE, without dispersion, has the opposite sign to r²SCAN+rVV10.", "zero_point_term_to_add_eV": {"r²SCAN+rVV10": 0.01}}, {"quantity": "reaction energy", "definition": "The energy of the path's end less that of the reactants apart. It's negative where the step releases energy. The product is the minimum in which this path ends, and may not be the lowest.", "eV": {"r²SCAN+rVV10": 0.19, "HSE06-D3(BJ)": 0.47, "rev-vdW-DF2": 0.21, "RPBE": 1.22, "ωB97M-V on a cluster": 0.7}, "agreement": "The slab's 3 methods with dispersion agree on the sign, and span 0.28 eV, or 147% of r²SCAN+rVV10's value. RPBE, without dispersion, has the same sign as r²SCAN+rVV10.", "zero_point_term_to_add_eV": {"r²SCAN+rVV10": 0.02}}], "rate_constants": {"about": "log₁₀ of rates in s⁻¹ over one saddle at one site, by harmonic transition-state theory. Each takes its method's energies, and r²SCAN+rVV10's quantum vibrations of the atoms that the zero-point terms cover, with those under 50 cm⁻¹ raised to that. The spread is that of the methods with dispersion. It isn't the whole error, since tunnelling, other paths, anharmonic motion and the other atoms' entropy are left out. None is given where a barrier is too low for the theory, or from a molecule that the method binds by under 3kT. They haven't been checked against measurements, and aren't rates of growth or etching.", "tables": [{"of": "From the gas over the saddle. It's for a free site and an ideal gas at 1 Torr, and holds while adsorbed molecules mostly desorb again. None is given where they would mostly fill the site.", "rates": [{"celsius": 25, "log10_per_second": {"r²SCAN+rVV10": -6.1, "HSE06-D3(BJ)": -8.8, "rev-vdW-DF2": -5.2, "RPBE": -21.9, "ωB97M-V on a cluster": -13.7}, "spread_in_decades": 8.5}, {"celsius": 250, "log10_per_second": {"r²SCAN+rVV10": -2.4, "HSE06-D3(BJ)": -4.0, "rev-vdW-DF2": -1.9, "RPBE": -11.4, "ωB97M-V on a cluster": -6.7}, "spread_in_decades": 4.8}, {"celsius": 600, "log10_per_second": {"r²SCAN+rVV10": -0.2, "HSE06-D3(BJ)": -1.2, "rev-vdW-DF2": 0.0, "RPBE": -5.6, "ωB97M-V on a cluster": -2.8}, "spread_in_decades": 2.8}]}, {"of": "From the adsorbed complex over the saddle. The molecule can desorb instead, so this doesn't rank gases by how readily they react.", "rates": [{"celsius": 25, "log10_per_second": {"r²SCAN+rVV10": 0.5, "HSE06-D3(BJ)": -2.5, "rev-vdW-DF2": 1.6, "RPBE": null, "ωB97M-V on a cluster": -7.1}, "spread_in_decades": 8.7}, {"celsius": 250, "log10_per_second": {"r²SCAN+rVV10": 5.3, "HSE06-D3(BJ)": 3.6, "rev-vdW-DF2": 5.9, "RPBE": null, "ωB97M-V on a cluster": 1.0}, "spread_in_decades": 4.9}]}, {"of": "Backwards from the path's end over the saddle.", "rates": [{"celsius": 25, "log10_per_second": {"r²SCAN+rVV10": 8.2, "HSE06-D3(BJ)": 10.1, "rev-vdW-DF2": 9.3, "RPBE": 9.7, "ωB97M-V on a cluster": 9.2}, "spread_in_decades": 1.9}, {"celsius": 250, "log10_per_second": {"r²SCAN+rVV10": 10.1, "HSE06-D3(BJ)": 11.2, "rev-vdW-DF2": 10.8, "RPBE": 11.0, "ωB97M-V on a cluster": 10.7}, "spread_in_decades": 1.1}, {"celsius": 600, "log10_per_second": {"r²SCAN+rVV10": 11.2, "HSE06-D3(BJ)": 11.8, "rev-vdW-DF2": 11.6, "RPBE": 11.7, "ωB97M-V on a cluster": 11.5}, "spread_in_decades": 0.6}]}]}, "states": {"about": "All of these are r²SCAN+rVV10's, unless a key names another method. An atom's number is its place in the cell, and a bonded neighbour is any atom within about 1.3 times the sum of the covalent radii, which at a saddle can be a mere contact. Energies count from the surface before the step, with any arriving gas far away. An imaginary wavenumber is from DFT's curvature along a direction that the optimiser's model gave, so its size is a lower limit. Bader's charges are left out where their basins were doubtful, and on a slab with covalent bonds between like atoms, where their signs can mislead. Löwdin's are on another scale, and are too positive by the electrons that their orbitals miss, as their mean shows. A slab's gap and edges are those of the whole thin slab at its k-points, surface states and underside included, so they aren't the material's own. Those points omit Γ, so they can overstate even the slab's gap, and serve only to compare states. Where a molecule has no bound empty level, its LUMO is a state of its box. The dipole is the whole cell's, and is positive where its positive end is on top.", "in_order": [{"state": "the surface before the step", "is": "a minimum", "bonded_neighbours_Å": {"Si42": "Si49 2.34, Si37 2.35, Si34 2.38, Ge50 2.41"}, "loewdin_charges_e": {"Si42": -0.01, "mean of all atoms": 0.04}, "gap_eV": {"r²SCAN+rVV10": 1.39, "HSE06-D3(BJ)": 1.81}, "band_edges_from_the_vacuum_eV": {"r²SCAN+rVV10": {"highest_filled": -6.28, "lowest_empty": -4.89}, "HSE06-D3(BJ)": {"highest_filled": -6.56, "lowest_empty": -4.75}}, "dipole_e_Å": -0.89}, {"state": "the arriving gas", "is": "a molecule of Cl₂", "lengths_Å": {"Cl83–Cl84": 1.99}, "bonded_neighbours_Å": {"Cl83": "Cl84 1.99", "Cl84": "Cl83 1.99"}, "loewdin_charges_e": {"Cl83": 0.05, "Cl84": 0.05, "mean of all atoms": 0.05}, "homo_lumo_gap_eV": {"r²SCAN+rVV10": 3.47, "HSE06-D3(BJ)": 4.75}}, {"state": "the adsorbed complex", "is": "a minimum off the path, the lowest that was found with the gas whole, which may lie at another site", "energy_eV": -0.21, "lengths_Å": {"Cl83–Cl84": 2.0, "Cl83–Cl80": 3.08, "Cl83–Cl73": 3.49}, "bonded_neighbours_Å": {"Cl73": "Si49 2.03", "Cl80": "Ge56 2.17", "Cl83": "Cl84 2.00", "Cl84": "Cl83 2.00"}, "loewdin_charges_e": {"Cl73": -0.16, "Cl80": -0.21, "Cl83": 0.04, "Cl84": 0.03, "mean of all atoms": 0.04}, "gap_eV": {"r²SCAN+rVV10": 1.39, "HSE06-D3(BJ)": 1.81}, "dipole_e_Å": -0.93}, {"state": "the path's start", "is": "a minimum", "energy_eV": 0.31, "lengths_Å": {"Cl83–Cl84": 1.99, "Si42–Cl83": 3.3}}, {"state": "the saddle", "is": "a saddle", "energy_eV": 0.47, "lengths_Å": {"Cl83–Cl84": 2.13, "Si42–Cl83": 2.76}, "imaginary_wavenumber_per_cm": 73, "bonded_neighbours_Å": {"Si42": "Si49 2.36, Si34 2.39, Si37 2.43, Ge50 2.64", "Cl83": "Cl84 2.13, Ge50 2.73", "Cl84": "Cl83 2.13"}, "loewdin_charges_e": {"Si42": 0.03, "Cl83": 0.04, "Cl84": -0.09, "mean of all atoms": 0.04}, "gap_eV": {"r²SCAN+rVV10": 1.2, "HSE06-D3(BJ)": 1.69}, "dipole_e_Å": -0.99, "other_bonds_since_the_reactants": "Ge50–Cl83 formed"}, {"state": "the path's end", "is": "a minimum", "energy_eV": 0.19, "lengths_Å": {"Cl83–Cl84": 2.55, "Si42–Cl83": 2.32}, "bonded_neighbours_Å": {"Si42": "Cl83 2.32, Si49 2.34, Si34 2.35, Si37 2.39", "Cl83": "Ge50 2.32, Si42 2.32", "Cl84": "none"}, "loewdin_charges_e": {"Si42": 0.09, "Cl83": 0.09, "Cl84": -0.49, "mean of all atoms": 0.04}, "gap_eV": {"r²SCAN+rVV10": 1.18, "HSE06-D3(BJ)": 1.57}, "dipole_e_Å": -1.43, "other_bonds_since_the_reactants": "Ge50–Cl83 formed, and Si42–Ge50 parted"}]}, "structures": {"about": "Positions in Å of the reacting groups and the atoms that hold them, with the vacuum along +z. The minima and saddles are r²SCAN+rVV10's. The slab is periodic in its plane, so two bonded atoms may be printed a cell apart.", "the path's start": "Si34 5.56 8.36 12.67; Si37 8.23 5.45 12.55; Si42 6.93 6.88 13.97; Si49 5.40 5.48 15.12; Ge50 8.93 7.70 15.16; Cl83 5.89 8.62 16.58; Cl84 5.71 8.43 18.56", "the saddle": "Si34 5.55 8.33 12.66; Si37 8.26 5.48 12.59; Si42 6.90 6.89 14.02; Si49 5.37 5.44 15.09; Ge50 9.05 7.76 15.28; Cl83 6.65 7.96 16.55; Cl84 5.91 8.27 18.53", "the path's end": "Si34 5.51 8.33 12.58; Si37 8.28 5.49 12.58; Si42 6.79 6.84 13.87; Si49 5.35 5.41 15.02; Ge50 9.46 7.90 15.57; Cl83 7.17 7.80 15.95; Cl84 6.87 8.41 18.41"}, "notes_on_the_results": {"doubts": ["The layer is crowded, with a Cl of the reacting atom 3.00 Å from another atom's, and the energies include that strain or its relief.", "The path's start lies 0.52 eV above the adsorbed complex. No path up to it was converged, so a higher saddle may lie there.", "By the path's end, Si42–Ge50 parted too. The search didn't ask for that, and the energies include it."]}, "run_times": ["search for the lowest product with the learned potential PET-MAD and D3(BJ), 2 runs (82 to 84 atoms): 160 to 223 s each on 16 vCPUs (AMD EPYC).", "r²SCAN+rVV10 relaxation, with the learned potential PET-MAD choosing the steps, 15 runs (80 to 84 atoms): 36 to 233 s each on 16 vCPUs (AMD EPYC, AMD EPYC 9755, Intel Xeon).", "r²SCAN+rVV10 single point, with a search for lower electronic states, 21 runs (80 to 84 atoms): 72 to 297 s each on 16 vCPUs (AMD EPYC, AMD EPYC 9755, Intel Xeon, Intel Xeon 6975P-C).", "r²SCAN+rVV10 relaxation of a molecule in the DFT code, with the learned potential PET-MAD choosing the steps (2 atoms): 10 s on 8 vCPUs (AMD EPYC).", "r²SCAN+rVV10 single point of a molecule in the DFT code, with a search for lower electronic states (2 atoms): 13 s on 8 vCPUs (AMD EPYC).", "relaxations with the learned potential PET-MAD and D3(BJ) (82 atoms): 105 s on 8 vCPUs (AMD EPYC).", "search for the step's paths with the learned potential PET-MAD and D3(BJ), 2 runs (84 atoms): 1,402 to 4,384 s each on 16 vCPUs (AMD EPYC, Intel Xeon).", "starts for a second search with the learned potential PET-MAD and D3(BJ), 2 runs (84 atoms): 226 to 312 s each on 8 vCPUs (AMD EPYC).", "searches for saddles and their ends with a learned potential, and not DFT, 2 runs (84 atoms): 62 to 85 s each on one shared H100.", "r²SCAN+rVV10 search for saddles and their ends in the DFT code, with the learned potential PET-MAD choosing the steps, 2 runs (84 atoms): 1,976 to 19,373 s each on 16 vCPUs (AMD EPYC, AMD EPYC 9755).", "rev-vdW-DF2 single point of a molecule in the DFT code, with a search for lower electronic states (2 atoms): 9 s on 8 vCPUs (AMD EPYC).", "RPBE single point of a molecule in the DFT code, with a search for lower electronic states (2 atoms): 5 s on 8 vCPUs (AMD EPYC).", "HSE06-D3(BJ) single point of a molecule in the DFT code, with a search for lower electronic states (2 atoms): 9 s on 8 vCPUs (AMD EPYC).", "ωB97M-V single point of a molecule in the DFT code, with a search for lower electronic states (2 atoms): 19 s on 8 vCPUs (AMD EPYC).", "rev-vdW-DF2 single point, with a search for lower electronic states, 3 runs (82 to 84 atoms): 63 to 335 s each on 16 vCPUs (AMD EPYC, Intel Xeon).", "RPBE single point, with a search for lower electronic states, 3 runs (82 to 84 atoms): 52 to 193 s each on 16 vCPUs (AMD EPYC, Intel Xeon).", "HSE06-D3(BJ) single point, with a search for lower electronic states (82 atoms): 18 s on one H200.", "ωB97M-V single point, with a search for lower electronic states (82 atoms): 43 s on one H200.", "HSE06-D3(BJ) single point, with a search for lower electronic states, 2 runs (84 atoms): 23 s each on one H100.", "ωB97M-V single point, with a search for lower electronic states, 2 runs (84 atoms): 48 to 56 s each on one H100.", "r²SCAN+rVV10 force constants by finite differences in the DFT code, 10 runs (82 to 84 atoms): 492 to 2,009 s each on 16 vCPUs (AMD EPYC, AMD EPYC 9755, Intel Xeon, Intel Xeon Platinum 8488C).", "r²SCAN+rVV10 force constants by finite differences in the DFT code (2 atoms): 23 s on 8 vCPUs (AMD EPYC).", "single points on a second search's paths with the learned potential PET-MAD and D3(BJ) (84 atoms): 61 s on 4 vCPUs (AMD EPYC).", "rev-vdW-DF2 single points on 3 structures in the DFT code, with a search for lower electronic states, 2 runs (84 atoms): 347 to 351 s each on 16 vCPUs (Intel Xeon, Intel Xeon 6975P-C).", "RPBE single points on 3 structures in the DFT code, with a search for lower electronic states, 2 runs (84 atoms): 202 to 311 s each on 16 vCPUs (AMD EPYC, AMD EPYC 9755).", "HSE06-D3(BJ) single points on 3 structures in the DFT code, with a search for lower electronic states, 2 runs (84 atoms): 53 to 54 s each on one H100.", "single points of a molecule or a capped cluster in HSE06-D3(BJ), ωB97M-V, r²SCAN+rVV10, in a triple-zeta basis, in the DFT code, 9 runs (2 to 26 atoms): 3 to 96 s each on 8 vCPUs (AMD EPYC, AMD EPYC 9755, Intel Xeon).", "search for open lines to the bond with the learned potential PET-MAD and D3(BJ) (84 atoms): 387 s on 16 vCPUs (Intel Xeon).", "r²SCAN+rVV10 search for a direct attack in the DFT code, with the learned potential PET-MAD choosing the steps, 2 runs (84 atoms): 780 to 968 s each on 16 vCPUs (AMD EPYC).", "first guesses at the step's saddles with the learned potential PET-MAD and D3(BJ) (84 atoms): 183 s on 16 vCPUs (Intel Xeon).", "relaxations with a learned potential, and not DFT (84 atoms): 32 s on one shared H100.", "checks of the proposed structures with the learned potential PET-MAD and D3(BJ) (84 atoms): 23 s on 8 vCPUs (AMD EPYC).", "search for an intact product with the learned potential PET-MAD and D3(BJ) (84 atoms): 262 s on 16 vCPUs (Intel Xeon).", "CCSD(T) of a molecule or a capped cluster in a triple-zeta basis, with MP2 in a quadruple-zeta one, in the DFT code, 4 runs (20 to 22 atoms): 120 to 150 s each on 32 vCPUs (AMD EPYC 9755, Intel Xeon).", "CCSD(T) of a molecule or a capped cluster in a triple-zeta basis, with MP2 in a quadruple-zeta one, in the DFT code (2 atoms): 4 s on 8 vCPUs (AMD EPYC)."]}